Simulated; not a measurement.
{"formula": "La2NiAlO6", "space_group": "C2/m", "property": "Bader charges", "method": {"name": "r²SCAN+U (U = 2.4 eV on Ni), with Bader's analysis of the density", "program": "our DFT code", "known_error": "In our tests on over 100 crystals, our DFT code's and VASP's mean charges of an element differed by 0.01 e in the median, and by about 0.3 e at most, in perchlorates, where our DFT code's match a calculation with all the electrons."}, "notes": ["Sites are numbered by element in the order of the structure's list, and are given only where an element's atoms differ by 0.05 e or more.", "A Bader charge is not an oxidation state: in a salt it's usually smaller, and in an alloy it also counts how the atoms share the space.", "Our own script averages the atoms' charges, and gives any maximum of the density on a bond between two like atoms of a non-metal or metalloid to those atoms.", "The remaining notes are on the crystal's structure and ground state.", "In our tests on oxides, the gap in r²SCAN with a U missed measured ones by 0.5 eV on average, and was about as often too wide as too narrow.", "r²SCAN+U can choose the wrong magnetic order, or give one to a crystal that really has none."], "structure": {"cell": {"a": 9.422, "b": 5.333, "c": 5.379, "beta": 123.86}, "sites": [["La", "4i", 0.2518, 0, 0.7556], ["Ni", "2a", 0, 0, 0], ["Al", "2d", 0, 0.5, 0.5], ["O", "4i", 0.2647, 0, 0.3198], ["O", "8j", 0.0309, 0.2493, 0.7825]], "relaxed_in": "r²SCAN+U (U = 2.4 eV on Ni)", "starting_structure": "a calculated one from the Alexandria database"}, "values": {"mean_charges_e": {"La": 2.16, "Ni": 1.47, "Al": 2.59, "O": -1.39}, "charges_of_unlike_sites_e": {"O1": -1.45, "O2": -1.37}, "mean_basin_volumes_Å3": {"La": 16.8, "Ni": 7.2, "Al": 3.1, "O": 11.4}}, "ground_state": {"method": "r²SCAN+U", "program": "our DFT code", "energy_above_hull_meV_per_atom": 41, "magnetic_order": "ferromagnetic"}, "notes_on_the_results": {"notes": ["The remaining notes are on the crystal's structure and ground state.", "The crystal's relaxation began in space group P2_1/c with 20 atoms in the primitive cell, and ended within 0.03 Å of the higher symmetry of space group C2/m."]}, "run_times": {"this_property": ["Our DFT code, r²SCAN+U single point with Bader charges (20 atoms, 192 k-points, spin-polarised): 46 s on 16 vCPUs (AMD EPYC)."]}}